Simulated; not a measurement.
{"formula": "Ca10(PO4)6Se", "space_group": "P-3", "property": "lattice thermal conductivity", "of": {"temperature_K": 300}, "method": {"name": "the phonons' Boltzmann equation with three-phonon, four-phonon and isotope scattering, and wave-like tunnelling between branches, on forces from r²SCAN", "program": "The DFT code, and phono3py 4.13, with our own scripts for the force constants, the four-phonon rates and the isotopes' scattering", "known_error": "In our test of r²SCAN near 300 K on 44 crystals that are bonded in three dimensions, it lay typically 13% above single crystals' measured values and 50% above polycrystals', and one in ten was off by a factor of 2. Our first tests had four-phonon rates from the quartic constants alone. With this record's method, on r²SCAN's or r²SCAN+rVV10's forces from the DFT code, 68 crystals' conductivities near 300 K lay a median of 12% above their measured values, and missed them by a factor of 1.3 on average. Most of those have no molecular ion."}, "notes": ["The conductivity is a mean over directions, for the perfect lattice as it is at 0 K, whether or not that survives to this temperature.", "The force constants were fitted to the forces in 48 randomly displaced supercells, with Born charges found by perturbation theory with r²SCAN.", "The strongest bonds set the cubic forces' share, which says little of a loosely held atom.", "The carriers' medians are weighted by the heat that each mode carries, and that of the free path needn't be the product of the other two. These medians follow whichever modes still carry the heat, so more scattering can raise them.", "Branches are counted from the lowest at each wavevector.", "The phonons' mesh has 125 wavevectors, and a listed mode's share of the heat is that of all its equivalent wavevectors together. The modes nearest Γ also stand for the longer waves that the mesh misses, so their shares, and those of the lowest frequencies, depend on the mesh.", "Tunnelling between branches is in the conductivity, and is left out of the shares of the heat and of the medians.", "The grains' walls are taken to scatter every phonon. The values by axis within one grain have the bulk crystal's tunnelling.", "An element's sites are numbered in the order in which the structure lists them.", "Wavevectors q are in the reciprocal axes of the conventional cell.", "The remaining notes are on the crystal's structure and ground state.", "The gap in r²SCAN is typically 20 to 30% too narrow, by our tests."], "values": {"conductivity_W_per_m_K": 1.4, "conductivity_by_axis_W_per_m_K": {"a": 1.3, "b": 1.3, "c": 1.7}, "isotopically_pure_conductivity_W_per_m_K": 1.4, "conductivity_in_100_nm_grains_W_per_m_K": 1.3, "conductivity_by_axis_within_one_100_nm_grain_W_per_m_K": {"a": 1.2, "b": 1.2, "c": 1.6}, "frequency_below_which_heat_is_carried_in_100_nm_grains_cm-1": {"50%": 74, "90%": 232}, "percent_of_heat_by_the_lowest_three_branches_in_100_nm_grains": 47, "lattice_thermal_diffusivity_mm2_per_s": 0.63, "isochoric_heat_capacity_MJ_per_m3_K": 2.23, "heat_carriers": {"median_free_path_nm": 5.4, "median_speed_km_per_s": 2.7, "median_lifetime_ps": 1.7, "percent_of_heat_capacity_that_carries_half_the_heat": 0.77}, "frequency_below_which_heat_is_carried_cm-1": {"50%": 69, "90%": 216}, "percent_of_heat_by_frequency_cm-1": {"0 to 50": 40, "50 to 100": 32, "100 to 150": 11, "150 to 200": 6, "200 to 250": 4, "250 to 300": 2, "300 to 350": 3, "over 350": 2}, "percent_of_heat_by_branch": {"1": 17, "2": 29, "3": 7, "4": 3, "5": 6, "6": 2, "7 to 123": 37}, "modes_that_carry_the_most_heat": [{"branch": 2, "at": "q = (1/5, 0, 0)", "equivalent_wavevectors": 6, "frequency_cm-1": 30, "speed_km_per_s": 3.4, "lifetime_ps": 12, "percent_of_heat": 10.4}, {"branch": 1, "at": "q = (1/5, 0, 0)", "equivalent_wavevectors": 6, "frequency_cm-1": 29, "speed_km_per_s": 3.3, "lifetime_ps": 9.6, "percent_of_heat": 7.9}, {"branch": 2, "at": "q = (0, 1/5, 1/5)", "equivalent_wavevectors": 6, "frequency_cm-1": 46, "speed_km_per_s": 3.3, "lifetime_ps": 5.0, "percent_of_heat": 4.2}, {"branch": 1, "at": "q = (0, 0, 1/5)", "equivalent_wavevectors": 2, "frequency_cm-1": 37, "speed_km_per_s": 3.6, "lifetime_ps": 8.4, "percent_of_heat": 3.8}, {"branch": 2, "at": "q = (0, 0, 1/5)", "equivalent_wavevectors": 2, "frequency_cm-1": 37, "speed_km_per_s": 3.6, "lifetime_ps": 8.4, "percent_of_heat": 3.8}, {"branch": 7, "at": "q = (0, 1/5, 1/5)", "equivalent_wavevectors": 6, "frequency_cm-1": 89, "speed_km_per_s": 5.2, "lifetime_ps": 1.6, "percent_of_heat": 3.3}, {"branch": 5, "at": "q = (0, 0, 1/5)", "equivalent_wavevectors": 2, "frequency_cm-1": 70, "speed_km_per_s": 6.4, "lifetime_ps": 2.2, "percent_of_heat": 3.1}, {"branch": 2, "at": "q = (1/5, 0, 1/5)", "equivalent_wavevectors": 6, "frequency_cm-1": 46, "speed_km_per_s": 3.5, "lifetime_ps": 3.2, "percent_of_heat": 3.1}], "heat_capacity_weighted_anharmonic_linewidth_percent_of_frequency": 3.6, "cubic_forces_at_classical_thermal_displacements_percent_of_harmonic": 14, "four_phonon_percent_of_heat_carrying_phonons_scattering": 14, "tunnelling_percent_of_conductivity": 43}, "structure": {"cell": {"a": 9.497, "c": 6.827}, "sites": [["Ca", "2d", "1/3", "2/3", 0.0124], ["Ca", "2d", "1/3", "2/3", 0.5204], ["Ca", "6g", 0.0128, 0.2626, 0.7496], ["P", "6g", 0.029, 0.4002, 0.2511], ["O", "6g", 0.0704, 0.3069, 0.4043], ["O", "6g", 0.0993, 0.3902, 0.0525], ["O", "6g", 0.1159, 0.5838, 0.302], ["O", "6g", 0.1569, 0.6734, 0.7551], ["Se", "1a", 0, 0, 0]], "relaxed_in": "r²SCAN", "starting_structure": "a measured one from the Crystallography Open Database"}, "ground_state": {"method": "r²SCAN", "program": "dft", "energy_above_hull_meV_per_atom": 0, "magnetic_order": "none"}, "notes_on_the_results": {"notes": ["The isotopes' scattering is by Tamura's formula, with each atom's density of modes from our own sum over 8,130 wavevectors, in place of phono3py's widths.", "The four-phonon rates are our own sum of the golden rule. Beside the quartic constants, their amplitude has the cubic ones in second order, which cancel much of the quartic term where stiff bonds swing.", "Resonances, which the three-phonon rates already count, are subtracted from the four-phonon ones, and a rate that then falls below zero is set to zero.", "The conductivity would be 10% higher without four-phonon scattering, and unchanged in the relaxation-time approximation.", "Our own correction for the longest sound waves, which phono3py's mesh samples poorly, gives 10% of the conductivity.", "Tunnelling isn't calculated again for the mean values without four-phonon scattering, with one isotope of each element and in grains, but is held at 0.61 W/(m K).", "By the fitted force constants, the lowest optical mode at Γ is 62 cm⁻¹, with 56% of its kinetic energy on O (28% on O1 and 11% on O3) and 32% on Ca (23% on Ca3); and the lowest mode of the waves that double the cell, at L, is 47 cm⁻¹, with 54% of its kinetic energy on O (32% on O1 and 12% on O3), 30% on Ca (23% on Ca3) and 11% on Se.", "A separate calculation of its harmonic spectrum, by frozen waves, found no imaginary mode at its own wavevectors."]}, "run_times": {"this_property": ["Drawing of randomly displaced supercells: 5 s on 4 vCPUs (Intel Xeon).", "r²SCAN single point, 52 runs: from 13 s (123 atoms, 2 k-points) to 52 s (205 atoms, 2 k-points) on 16 vCPUs (AMD EPYC), summing to 22 min.", "r²SCAN DFPT permittivity and Born charges with their ground state (41 atoms, 24 k-points, further k-points of its own for the field's response): 40 s on 16 vCPUs (AMD EPYC).", "phono3py and our own script, phonon Boltzmann transport with three-phonon scattering and randomly sampled four-phonon processes, after a fit of force constants to given forces (41 atoms, 125 three-phonon q-points): 20 min on 16 vCPUs (AMD EPYC).", "Together these used 11 vCPU-hours."]}}